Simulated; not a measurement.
{"formula": "Ca8Pd2Al", "space_group": "C2/m", "property": "plasma frequency and Fermi velocity", "method": {"name": "r²SCAN", "program": "The DFT code and BoltzTraP2 26.3.1", "known_error": "In our tests on 28 metals, its plasma frequencies missed the measured ones by 13% in the median and were mostly too high, most of all in the magnets Fe and FeSn, at 1.7 and 2.6 times the measured."}, "notes": ["BoltzTraP2 interpolated the bands from 11177 irreducible k-points. The sums over the Fermi surface are at 300 K, without spin–orbit coupling. The plasma frequency is Drude's, unscreened. All electrons are taken to have one mean free path λ, which isn't calculated. Correlations that make electrons heavier are left out."], "values": {"plasma_frequency_eV": 2.49, "rms_fermi_velocity_1e5_m_per_s": 3.63, "resistivity_times_mean_free_path_1e-16_ohm_m2": 30.7, "lowest_plasma_frequency_eV": 2.35, "highest_plasma_frequency_eV": 2.7, "resistivity_times_mean_free_path_along_best_axis_1e-16_ohm_m2": 26.9, "resistivity_times_mean_free_path_along_worst_axis_1e-16_ohm_m2": 33.3}, "structure": {"cell": {"a": 9.174, "b": 13.534, "c": 5.69, "beta": 104.23}, "sites": [["Ca", "4g", 0, 0.2412, 0], ["Ca", "4i", 0.3736, 0, 0.193], ["Ca", "8j", 0.1936, 0.1308, 0.5803], ["Pd", "4h", 0, 0.3164, 0.5], ["Al", "2a", 0, 0, 0]], "relaxed_in": "r²SCAN", "starting_structure": "a calculated one from the Alexandria database"}, "ground_state": {"method": "r²SCAN", "program": "dft", "energy_above_hull_meV_per_atom": 69, "magnetic_order": "none"}, "notes_on_the_results": {"notes": ["The plasma frequency is 2.70 eV at 12° from a, 2.40 at 12° from the normal to the ab plane and 2.35 along b, with a root mean square of 2.49. On their own k-mesh, these sums have 0.56 states per eV and atom at the Fermi level.", "The resistivity times λ is 26.9 × 10⁻¹⁶ Ω m² at 14° from a, 32.7 at 14° from the normal to the ab plane and 33.3 along b, with a harmonic mean of 30.7."]}, "run_times": {"this_property": ["r²SCAN single point with band energies, 19 runs (11 atoms, 144 k-points): from 12 s (bands at 72 k-points) to 63 s (bands at 1,596 k-points) on 16 vCPUs (AMD EPYC), summing to 11 min.", "BoltzTraP2, band interpolation and Boltzmann transport, 4 runs (11 atoms, 7 bands): from 2 s (72 irreducible k-points) to 9 s (1,412 irreducible k-points) on 4 vCPUs (AMD EPYC), summing to 17 s.", "BoltzTraP2, band interpolation and Boltzmann transport, 2 runs (11 atoms, 7 bands): 39 s (3,938 irreducible k-points) and 5.7 min (11,177 irreducible k-points) on 32 vCPUs (AMD EPYC).", "Together these used 6.4 vCPU-hours."]}}